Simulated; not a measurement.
{"formula": "Mn4Ni15Ga", "space_group": "P4/mmm", "property": "relaxed structure and formation energy", "method": {"name": "r²SCAN", "program": "dft", "known_error": "On magnetic metals in our tests, it missed measured formation enthalpies by 0.08 eV per atom and volumes by 2% on average. Its competing phases and elements may have used any of our builds. Put on one zero, their energies agreed within 0.13 meV per atom in nine of ten, but about one magnetic run in fifty ended in another state."}, "notes": ["A learned potential took the relaxation's first steps, and DFT finished it. No distortion of lower symmetry was looked for, except any that an order of spins or orbitals brings, so the crystal may be unstable against one.", "The hull is built from a list of measured and predicted phases of these elements, in the same method. Most of those were relaxed by a learned potential and then loosely by DFT, which in a few left the potential's cell as it was.", "In our tests the cohesive energies of 22 transition metals missed by 0.4 eV per atom on average, and a compound carries its elements' errors in proportion.", "The states at the Fermi level are averaged over about 0.1 eV.", "A label such as Mn1 counts that element's sites, in the structure's order.", "The formation energy is relative to antiferromagnetic δ-Mn (lower in r²SCAN than its usual form), ferromagnetic fcc Ni and α-Ga.", "Our list of phases has no other structure of this formula, so none was compared.", "r²SCAN can give a metal moments that are too large, or that the real one lacks, and can choose the wrong order."], "structure": {"cell": {"a": 3.552, "c": 17.677}, "sites": [["Mn", "2g", 0, 0, 0.1993], ["Mn", "2g", 0, 0, 0.3998], ["Ni", "1c", 0.5, 0.5, 0], ["Ni", "2e", 0, 0.5, 0.5], ["Ni", "2h", 0.5, 0.5, 0.1988], ["Ni", "2h", 0.5, 0.5, 0.3997], ["Ni", "4i", 0, 0.5, 0.0991], ["Ni", "4i", 0, 0.5, 0.2994], ["Ga", "1a", 0, 0, 0]], "relaxed_in": "r²SCAN", "before_relaxation": {"source": "a calculated one from the Alexandria database", "space_group": "P4/mmm", "cell": {"a": 3.571, "c": 17.797}, "sites": [["Mn", "2g", 0, 0, 0.1999], ["Mn", "2g", 0, 0, 0.4001], ["Ni", "1c", 0.5, 0.5, 0], ["Ni", "2e", 0, 0.5, 0.5], ["Ni", "2h", 0.5, 0.5, 0.1999], ["Ni", "2h", 0.5, 0.5, 0.4001], ["Ni", "4i", 0, 0.5, 0.1006], ["Ni", "4i", 0, 0.5, 0.3001], ["Ga", "1a", 0, 0, 0]]}}, "values": {"formation_energy_eV_per_atom": -0.217, "energy_above_hull_meV_per_atom": 1, "cohesive_energy_eV_per_atom": 4.49, "band_gap_eV": 0.0, "states_at_fermi_level_per_eV_per_atom": 0.46, "unenhanced_sommerfeld_coefficient_mJ_per_K2_per_mol_of_atoms": 1.08, "density_g_per_cm3": 8.71, "volume_Å3_per_atom": 11.15, "magnetic_order": "ferromagnetic", "kind_of_order_is_decided_in_this_method": true, "net_moment_μB_per_formula_unit": 23.09, "dimensions_of_bonding": 3, "is_polar": false, "nearest_neighbours_Å": {"Ni–Ga": 2.49, "Ni–Ni": 2.49, "Mn–Ni": 2.51}, "neighbours": {"Mn1 and Mn2": "12 Ni at 2.51 Å [cuboctahedron]", "Ni1": "8 Ni at 2.49 Å and 4 Ga at 2.51 Å [cuboctahedron]", "Ni2, Ni3, Ni4 and Ni6": "4 Mn at 2.51 Å and 8 Ni at 2.50 to 2.51 Å [cuboctahedron]", "Ni5": "8 Ni (2 at 2.49, 2 at 2.50 and 4 at 2.51 Å), 2 Ga at 2.49 Å and 2 Mn at 2.51 Å [cuboctahedron]", "Ga": "12 Ni (8 at 2.49 and 4 at 2.51 Å) [cuboctahedron]"}, "shortest_distances_of_other_pairs_Å": {"Mn–Ga": 3.52, "Mn–Mn": 3.54, "Ga–Ga": 3.55}, "lowest_mixture_of_other_formulas": [{"formula": "MnNi3", "space_group": "Pm-3m", "share_of_atoms": 0.8, "formation_energy_eV_per_atom": -0.203, "structure_is_from": "the Materials Project"}, {"formula": "Ni3Ga", "space_group": "Pm-3m", "share_of_atoms": 0.2, "formation_energy_eV_per_atom": -0.278, "structure_is_from": "the Materials Project"}], "energy_above_that_mixture_meV_per_atom": 1}, "notes_on_the_results": {"notes": ["The relaxed crystal is itself among the listed phases, one from Alexandria."]}, "run_times": {"relaxation_and_ground_state": ["The learned potential PET-OMat, first guess at the structure, which DFT may not use (20 atoms): 9 s on 4 vCPUs (AMD EPYC).", "r²SCAN single point (20 atoms, 50 k-points, spin-polarised): 37 s on 4 vCPUs (Intel Xeon Platinum 8259CL).", "r²SCAN single point (80 atoms, 64 k-points, spin-polarised, light settings): 7 s on one H100 GPU.", "r²SCAN single point, 2 runs (20 atoms, spin-polarised): 21 s (256 k-points, light settings) and 35 s (1,014 k-points) on 16 vCPUs.", "r²SCAN relaxation (20 atoms, 256 k-points, spin-polarised, 5 steps): 5 s on one H100 GPU.", "r²SCAN relaxation (20 atoms, 1,014 k-points, spin-polarised, 5 steps): 53 s on 16 vCPUs (AMD EPYC).", "r²SCAN single point, 13 runs (spin-polarised): from 25 s (20 atoms, 144 k-points, light settings) to 11 min (40 atoms, 484 k-points) on 4 vCPUs, summing to 40 min.", "r²SCAN single point, 14 runs (spin-polarised, light settings): from 9 s (20 atoms, 196 k-points) to 62 s (40 atoms, 98 k-points) on 16 vCPUs, summing to 8.0 min.", "r²SCAN single point, 2 runs (40 atoms, 98 k-points, spin-polarised, light settings): 64 to 70 s each on 16 vCPUs (AMD EPYC).", "r²SCAN single point (40 atoms, 72 k-points, spin-polarised, light settings): 29 min on 4 vCPUs (Intel Xeon).", "r²SCAN relaxation (20 atoms, 968 k-points, spin-polarised, 4 steps): 7 s on one H100 GPU.", "r²SCAN relaxation (40 atoms, 484 k-points, spin-polarised, 5 steps): 1.9 min on 16 vCPUs (AMD EPYC 9R45).", "r²SCAN single point with band energies (20 atoms, 968 k-points, bands at 130 k-points, spin-polarised): 6.8 min on 4 vCPUs (Intel Xeon 6975P-C).", "Together these used 8.8 vCPU-hours and 19 s of an H100."]}}